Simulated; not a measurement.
{"material": "amorphous In₀.₇Ti₀.₃O₁.₆₅ on 4H-SiC", "family": "amorphous insulators on GaN and silicon carbide", "design": {"channel": "4H-SiC", "host": "In", "guest": "Ti", "share": 0.3, "nitrogen": 0}, "what": "one periodic stack of amorphous In₀.₇Ti₀.₃O₁.₆₅ and 4H-SiC(0001), with two interfaces", "formula": "In28Ti12C120H24O78Si120", "method": "Quenched from the melt with the learned potential PET-MAD, and partly relaxed in r²SCAN with the channel's inner planes held. The barriers use this stack's line-up, HSE06 edges for the channel, and dielectric-dependent PBE0 edges for the vibrating glass. The channel is two mirrored halves, whose backs are capped with hydrogen and face each other across a gap.", "check_against_measurements": {"summary": "Barriers for holes were compared with 18 photoemission values from three groups, mostly of simple oxides on GaN. A change of insulator within one group's values was 0.63 eV off, against 1.03 eV for predicting no change, but among the metal oxides alone it was hardly better than predicting no change. Barriers for electrons failed the same check (1.6 eV off, no better than no change), and oxynitrides, the interface's own dipole and the other properties are unchecked.", "properties": {"barrier for holes": {"bar": "missed, with an error in a change of 0.63 eV, where 0.5 was allowed and predicting no change gives 1.03", "least_change_taken_as_resolved": "0.65 eV"}}, "failed": {"barrier for electrons": "an error in a change of 1.63 eV, against a bar of 0.50 and 1.60 for predicting no change"}}, "known_limit": "Against 12 measured cases on GaN and SiC, ten of this method's conduction edges were within about 0.8 eV, as often high as low. MgO's was about 3 eV too low, and that of an oxide of Al and Ti 1.5 eV too high. So a change in the barrier for electrons between insulators was no better than predicting none.", "caveats": ["By our own rule, a cell is partly crystallised if its cations' strongest Bragg peak is over half a perfect crystal's. Glassy ones have 0.15 to 0.4 of it, and some lie between.", "The hybrid's gaps of these glasses can miss those of real films by about 2 eV either way. Silica's is 9.9 eV against a measured 8.9 (Afanas'ev and Stesmans, 2000), and MgO's barriers on GaN are 2.3 eV for holes and 0.1 for electrons, against a measured 1.2 and 2.8 (Supardan and colleagues, 2019)."], "quench_ps": 13.8, "partly_crystallised": false, "strongest_bragg_peak_of_the_cations": 0.358, "barriers_ev": {"electrons": -1.66, "holes": 2.154}, "r2scan_gap_at_one_k_point_ev": 1.367, "largest_force_left_ev_angstrom": 0.071, "structure_from_learned_potential": {"lattice_angstrom": [[9.228, 5.328, 0.0], [-9.228, 5.328, 0.0], [0.0, 0.0, 45.552]], "sites_fractional": [["Si", 0.9998, 0.5009, 0.5998], ["Si", 0.1652, 0.8338, 0.603], ["Si", 0.0033, 0.0007, 0.6009], ["Si", 0.1661, 0.3364, 0.6014], ["Si", 0.3366, 0.6736, 0.6029], ["Si", 0.3356, 0.1696, 0.6014], ["Si", 0.5028, 0.506, 0.6036], ["Si", 0.669, 0.8352, 0.6007], ["Si", 0.5054, 0.0042, 0.6021], ["Si", 0.669, 0.3381, 0.6009], ["Si", 0.8333, 0.6718, 0.6008], ["Si", 0.8358, 0.1681, 0.6032], ["C", 0.1687, 0.6691, 0.5882], ["C", 0.335, 0.0012, 0.5887], ["C", 0.1693, 0.1706, 0.5877], ["C", 0.3349, 0.5046, 0.5891], ["C", 0.5017, 0.8365, 0.5881], ["C", 0.5012, 0.3378, 0.5882], ["C", 0.6663, 0.6679, 0.5872], ["C", 0.8359, 0.0025, 0.5879], ["C", 0.6702, 0.1705, 0.5881], ["C", 0.8347, 0.5044, 0.5874], ["C", 0.0016, 0.8346, 0.5872], ["C", 0.0001, 0.3341, 0.5874], ["Si", 0.1674, 0.6674, 0.5467], ["Si", 0.3335, 0.0, 0.5469], ["Si", 0.1672, 0.1675, 0.5464], ["Si", 0.3338, 0.501, 0.5471], ["Si", 0.4999, 0.8337, 0.5466], ["Si", 0.4999, 0.3343, 0.5467], ["Si", 0.6662, 0.6664, 0.5463], ["Si", 0.8337, 0.0006, 0.5466], ["Si", 0.6673, 0.1671, 0.5467], ["Si", 0.8334, 0.5007, 0.5461], ["Si", 0.0003, 0.8334, 0.5463], ["Si", 0.9997, 0.3329, 0.5463], ["C", 0.1667, 0.5, 0.5326], ["C", 0.3333, 0.8333, 0.5326], ["C", 0.1667, 1.0, 0.5326], ["C", 0.3333, 0.3333, 0.5326], ["C", 0.5, 0.6667, 0.5326], ["C", 0.5, 0.1667, 0.5326], ["C", 0.6667, 0.5, 0.5326], ["C", 0.8333, 0.8333, 0.5326], ["C", 0.6667, 1.0, 0.5326], ["C", 0.8333, 0.3333, 0.5326], ["C", 0.0, 0.6667, 0.5326], ["C", 0.0, 0.1667, 0.5326], ["Si", 0.1667, 0.5, 0.4911], ["Si", 0.3333, 0.8333, 0.4911], ["Si", 0.1667, 1.0, 0.4911], ["Si", 0.3333, 0.3333, 0.4911], ["Si", 0.5, 0.6667, 0.4911], ["Si", 0.5, 0.1667, 0.4911], ["Si", 0.6667, 0.5, 0.4911], ["Si", 0.8333, 0.8333, 0.4911], ["Si", 0.6667, 1.0, 0.4911], ["Si", 0.8333, 0.3333, 0.4911], ["Si", 0.0, 0.6667, 0.4911], ["Si", 0.0, 0.1667, 0.4911], ["C", 0.1667, 0.6667, 0.4772], ["C", 0.3333, 0.0, 0.4772], ["C", 0.1667, 0.1667, 0.4772], ["C", 0.3333, 0.5, 0.4772], ["C", 0.5, 0.8333, 0.4772], ["C", 0.5, 0.3333, 0.4772], ["C", 0.6667, 0.6667, 0.4772], ["C", 0.8333, 0.0, 0.4772], ["C", 0.6667, 0.1667, 0.4772], ["C", 0.8333, 0.5, 0.4772], ["C", 0.0, 0.8333, 0.4772], ["C", 0.0, 0.3333, 0.4772], ["Si", 0.1667, 0.6667, 0.4358], ["Si", 0.3333, 0.0, 0.4358], ["Si", 0.1667, 0.1667, 0.4358], ["Si", 0.3333, 0.5, 0.4358], ["Si", 0.5, 0.8333, 0.4358], ["Si", 0.5, 0.3333, 0.4358], ["Si", 0.6667, 0.6667, 0.4358], ["Si", 0.8333, 0.0, 0.4358], ["Si", 0.6667, 0.1667, 0.4358], ["Si", 0.8333, 0.5, 0.4358], ["Si", 0.0, 0.8333, 0.4358], ["Si", 0.0, 0.3333, 0.4358], ["C", 1.0, 0.5, 0.4221], ["C", 0.1667, 0.8333, 0.4221], ["C", 0.0, 0.0, 0.4221], ["C", 0.1667, 0.3333, 0.4221], ["C", 0.3333, 0.6667, 0.4221], ["C", 0.3333, 0.1667, 0.4221], ["C", 0.5, 0.5, 0.4221], ["C", 0.6667, 0.8333, 0.4221], ["C", 0.5, 1.0, 0.4221], ["C", 0.6667, 0.3333, 0.4221], ["C", 0.8333, 0.6667, 0.4221], ["C", 0.8333, 0.1667, 0.4221], ["Si", 1.0, 0.5, 0.3805], ["Si", 0.1667, 0.8333, 0.3805], ["Si", 0.0, 0.0, 0.3805], ["Si", 0.1667, 0.3333, 0.3805], ["Si", 0.3333, 0.6667, 0.3805], ["Si", 0.3333, 0.1667, 0.3805], ["Si", 0.5, 0.5, 0.3805], ["Si", 0.6667, 0.8333, 0.3805], ["Si", 0.5, 1.0, 0.3805], ["Si", 0.6667, 0.3333, 0.3805], ["Si", 0.8333, 0.6667, 0.3805], ["Si", 0.8333, 0.1667, 0.3805], ["C", 0.1667, 0.6667, 0.3667], ["C", 0.3333, 0.0, 0.3667], ["C", 0.1667, 0.1667, 0.3667], ["C", 0.3333, 0.5, 0.3667], ["C", 0.5, 0.8333, 0.3667], ["C", 0.5, 0.3333, 0.3667], ["C", 0.6667, 0.6667, 0.3667], ["C", 0.8333, 0.0, 0.3667], ["C", 0.6667, 0.1667, 0.3667], ["C", 0.8333, 0.5, 0.3667], ["C", 0.0, 0.8333, 0.3667], ["C", 0.0, 0.3333, 0.3667], ["H", 0.1667, 0.6667, 0.3432], ["H", 0.3333, 0.0, 0.3432], ["H", 0.1667, 0.1667, 0.3432], ["H", 0.3333, 0.5, 0.3432], ["H", 0.5, 0.8333, 0.3432], ["H", 0.5, 0.3333, 0.3432], ["H", 0.6667, 0.6667, 0.3432], ["H", 0.8333, 0.0, 0.3432], ["H", 0.6667, 0.1667, 0.3432], ["H", 0.8333, 0.5, 0.3432], ["H", 0.0, 0.8333, 0.3432], ["H", 0.0, 0.3333, 0.3432], ["Si", 0.0024, 0.5026, 0.0002], ["Si", 0.1597, 0.8305, 0.0015], ["Si", 0.9984, 0.9996, 0.0004], ["Si", 0.1649, 0.3328, 0.9984], ["Si", 0.3326, 0.6676, 0.9992], ["Si", 0.3283, 0.165, 0.9979], ["Si", 0.4967, 0.5014, 0.9991], ["Si", 0.6654, 0.836, 0.0014], ["Si", 0.495, 0.0009, 0.0002], ["Si", 0.6649, 0.3372, 0.0005], ["Si", 0.8332, 0.6727, 0.0004], ["Si", 0.8287, 0.167, 0.0001], ["C", 0.1673, 0.6669, 0.0143], ["C", 0.3295, 0.0006, 0.0135], ["C", 0.1649, 0.1667, 0.0131], ["C", 0.3314, 0.5006, 0.0133], ["C", 0.4986, 0.8351, 0.0136], ["C", 0.4956, 0.3335, 0.0127], ["C", 0.6633, 0.6674, 0.0138], ["C", 0.832, 0.0019, 0.014], ["C", 0.6627, 0.1681, 0.0138], ["C", 0.8341, 0.5041, 0.0134], ["C", 0.9966, 0.8345, 0.0152], ["C", 0.9979, 0.3327, 0.0133], ["Si", 0.1669, 0.6663, 0.0553], ["Si", 0.3328, 0.0007, 0.055], ["Si", 0.1667, 0.1668, 0.0547], ["Si", 0.3329, 0.5, 0.0548], ["Si", 0.4995, 0.8334, 0.0552], ["Si", 0.4986, 0.3331, 0.0547], ["Si", 0.6658, 0.6665, 0.0553], ["Si", 0.8334, 0.0005, 0.0554], ["Si", 0.666, 0.167, 0.0552], ["Si", 0.8338, 0.501, 0.055], ["Si", 0.9993, 0.8335, 0.0558], ["Si", 0.9999, 0.3331, 0.0549], ["C", 0.1667, 0.5, 0.069], ["C", 0.3333, 0.8333, 0.069], ["C", 0.1667, 1.0, 0.069], ["C", 0.3333, 0.3333, 0.069], ["C", 0.5, 0.6667, 0.069], ["C", 0.5, 0.1667, 0.069], ["C", 0.6667, 0.5, 0.069], ["C", 0.8333, 0.8333, 0.069], ["C", 0.6667, 1.0, 0.069], ["C", 0.8333, 0.3333, 0.069], ["C", 0.0, 0.6667, 0.069], ["C", 0.0, 0.1667, 0.069], ["Si", 0.1667, 0.5, 0.1105], ["Si", 0.3333, 0.8333, 0.1105], ["Si", 0.1667, 1.0, 0.1105], ["Si", 0.3333, 0.3333, 0.1105], ["Si", 0.5, 0.6667, 0.1105], ["Si", 0.5, 0.1667, 0.1105], ["Si", 0.6667, 0.5, 0.1105], ["Si", 0.8333, 0.8333, 0.1105], ["Si", 0.6667, 1.0, 0.1105], ["Si", 0.8333, 0.3333, 0.1105], ["Si", 0.0, 0.6667, 0.1105], ["Si", 0.0, 0.1667, 0.1105], ["C", 0.1667, 0.6667, 0.1244], ["C", 0.3333, 0.0, 0.1244], ["C", 0.1667, 0.1667, 0.1244], ["C", 0.3333, 0.5, 0.1244], ["C", 0.5, 0.8333, 0.1244], ["C", 0.5, 0.3333, 0.1244], ["C", 0.6667, 0.6667, 0.1244], ["C", 0.8333, 0.0, 0.1244], ["C", 0.6667, 0.1667, 0.1244], ["C", 0.8333, 0.5, 0.1244], ["C", 0.0, 0.8333, 0.1244], ["C", 0.0, 0.3333, 0.1244], ["Si", 0.1667, 0.6667, 0.1658], ["Si", 0.3333, 0.0, 0.1658], ["Si", 0.1667, 0.1667, 0.1658], ["Si", 0.3333, 0.5, 0.1658], ["Si", 0.5, 0.8333, 0.1658], ["Si", 0.5, 0.3333, 0.1658], ["Si", 0.6667, 0.6667, 0.1658], ["Si", 0.8333, 0.0, 0.1658], ["Si", 0.6667, 0.1667, 0.1658], ["Si", 0.8333, 0.5, 0.1658], ["Si", 0.0, 0.8333, 0.1658], ["Si", 0.0, 0.3333, 0.1658], ["C", 1.0, 0.5, 0.1795], ["C", 0.1667, 0.8333, 0.1795], ["C", 0.0, 0.0, 0.1795], ["C", 0.1667, 0.3333, 0.1795], ["C", 0.3333, 0.6667, 0.1795], ["C", 0.3333, 0.1667, 0.1795], ["C", 0.5, 0.5, 0.1795], ["C", 0.6667, 0.8333, 0.1795], ["C", 0.5, 1.0, 0.1795], ["C", 0.6667, 0.3333, 0.1795], ["C", 0.8333, 0.6667, 0.1795], ["C", 0.8333, 0.1667, 0.1795], ["Si", 1.0, 0.5, 0.2211], ["Si", 0.1667, 0.8333, 0.2211], ["Si", 0.0, 0.0, 0.2211], ["Si", 0.1667, 0.3333, 0.2211], ["Si", 0.3333, 0.6667, 0.2211], ["Si", 0.3333, 0.1667, 0.2211], ["Si", 0.5, 0.5, 0.2211], ["Si", 0.6667, 0.8333, 0.2211], ["Si", 0.5, 1.0, 0.2211], ["Si", 0.6667, 0.3333, 0.2211], ["Si", 0.8333, 0.6667, 0.2211], ["Si", 0.8333, 0.1667, 0.2211], ["C", 0.1667, 0.6667, 0.2349], ["C", 0.3333, 0.0, 0.2349], ["C", 0.1667, 0.1667, 0.2349], ["C", 0.3333, 0.5, 0.2349], ["C", 0.5, 0.8333, 0.2349], ["C", 0.5, 0.3333, 0.2349], ["C", 0.6667, 0.6667, 0.2349], ["C", 0.8333, 0.0, 0.2349], ["C", 0.6667, 0.1667, 0.2349], ["C", 0.8333, 0.5, 0.2349], ["C", 0.0, 0.8333, 0.2349], ["C", 0.0, 0.3333, 0.2349], ["H", 0.1667, 0.6667, 0.2584], ["H", 0.3333, 0.0, 0.2584], ["H", 0.1667, 0.1667, 0.2584], ["H", 0.3333, 0.5, 0.2584], ["H", 0.5, 0.8333, 0.2584], ["H", 0.5, 0.3333, 0.2584], ["H", 0.6667, 0.6667, 0.2584], ["H", 0.8333, 0.0, 0.2584], ["H", 0.6667, 0.1667, 0.2584], ["H", 0.8333, 0.5, 0.2584], ["H", 0.0, 0.8333, 0.2584], ["H", 0.0, 0.3333, 0.2584], ["O", 0.517, 0.4611, 0.8025], ["In", 0.1605, 0.5286, 0.6636], ["Ti", 0.7004, 0.7206, 0.6652], ["In", 0.6448, 0.0138, 0.9341], ["O", 0.1222, 0.8727, 0.7236], ["O", 0.4714, 0.3139, 0.6905], ["O", 0.3148, 0.4958, 0.9125], ["O", 0.7444, 0.6008, 0.6897], ["O", 0.5107, 0.6428, 0.8492], ["O", 0.9978, 0.3373, 0.9145], ["In", 0.5257, 0.1846, 0.6653], ["In", 0.3579, 0.8558, 0.8784], ["Ti", 0.0438, 0.3751, 0.8359], ["O", 0.6935, 0.3281, 0.8602], ["O", 0.1501, 0.1464, 0.6864], ["O", 0.5895, 0.1781, 0.8051], ["O", 0.116, 0.6344, 0.7563], ["O", 0.9661, 0.1338, 0.7825], ["O", 0.5061, 0.5161, 0.6397], ["In", 0.3097, 0.4354, 0.7955], ["O", 0.6715, 0.8447, 0.9641], ["O", 0.9003, 0.2057, 0.8596], ["O", 0.6984, 0.7035, 0.917], ["O", 0.5099, 0.8469, 0.9075], ["O", 0.8247, 0.6908, 0.9646], ["In", 0.5376, 0.3059, 0.7793], ["O", 0.756, 0.506, 0.7648], ["O", 0.1915, 0.9492, 0.8458], ["O", 0.408, 0.6739, 0.7912], ["O", 0.3396, 0.6723, 0.9633], ["O", 0.8422, 0.1676, 0.6387], ["In", 0.6299, 0.4377, 0.7195], ["O", 0.1558, 0.8254, 0.6385], ["O", 0.6711, 0.3498, 0.9647], ["O", 0.251, 0.4509, 0.692], ["Ti", 0.8272, 0.8571, 0.9412], ["O", 0.8807, 0.3202, 0.7477], ["O", 0.8368, 0.0075, 0.9159], ["In", 0.1938, 0.1479, 0.8537], ["O", 0.8224, 0.6723, 0.6368], ["O", 0.1911, 0.3237, 0.8338], ["O", 0.6751, 0.3474, 0.6367], ["O", 0.8865, 0.1377, 0.7105], ["O", 0.9816, 0.982, 0.9646], ["O", 0.8107, 0.1614, 0.9643], ["Ti", 0.1484, 0.7161, 0.7209], ["In", 0.491, 0.6694, 0.93], ["In", 0.5759, 0.4848, 0.8472], ["O", 0.6679, 0.8248, 0.6362], ["O", 0.8515, 0.5161, 0.9146], ["In", 0.0357, 0.2541, 0.744], ["O", 0.7053, 0.7811, 0.8061], ["O", 0.6621, 0.1906, 0.9116], ["O", 0.5472, 0.5499, 0.7428], ["O", 0.0376, 0.5926, 0.6911], ["O", 0.1694, 0.3336, 0.9631], ["O", 0.8397, 0.8911, 0.6835], ["In", 0.3785, 0.0372, 0.8201], ["O", 0.8062, 0.6282, 0.8503], ["Ti", 0.8592, 0.9852, 0.8059], ["O", 0.2474, 0.3957, 0.7518], ["Ti", 0.535, 0.7711, 0.8224], ["In", 0.8459, 0.5157, 0.6635], ["O", 0.2896, 0.8845, 0.7843], ["Ti", 0.9636, 0.1771, 0.8957], ["O", 0.34, 0.1726, 0.6376], ["O", 0.3375, 0.6866, 0.6396], ["O", 0.3595, 0.047, 0.9003], ["O", 0.4232, 0.2574, 0.8535], ["O", 0.1372, 0.8169, 0.9667], ["O", 0.5053, 0.3535, 0.9089], ["In", 0.9806, 0.8034, 0.8292], ["In", 0.3027, 0.309, 0.9318], ["O", 0.3189, 0.1542, 0.9614], ["Ti", 0.7276, 0.2078, 0.7218], ["In", 0.2905, 0.9452, 0.9392], ["In", 0.9658, 0.1206, 0.6657], ["O", 0.6921, 0.9936, 0.8228], ["O", 0.4841, 0.9957, 0.964], ["In", 0.1751, 0.9824, 0.6681], ["O", 0.3584, 0.7949, 0.834], ["O", 0.5689, 0.7452, 0.6919], ["In", 0.3279, 0.3407, 0.6659], ["O", 0.9925, 0.4951, 0.6359], ["O", 0.6164, 0.013, 0.7075], ["Ti", 0.7313, 0.924, 0.7119], ["O", 0.0471, 0.6627, 0.8121], ["O", 0.5887, 0.236, 0.7406], ["O", 0.9678, 0.9984, 0.8379], ["O", 0.5215, 0.0589, 0.8577], ["In", 0.6763, 0.5117, 0.9356], ["O", 0.8652, 0.3338, 0.8163], ["O", 0.0758, 0.5111, 0.8619], ["In", 0.9299, 0.4809, 0.7803], ["In", 0.3889, 0.5816, 0.7248], ["Ti", 0.7044, 0.1747, 0.8355], ["In", 0.167, 0.5517, 0.9306], ["In", 0.4513, 0.8598, 0.6737], ["O", 0.1344, 0.4859, 0.8008], ["In", 0.8896, 0.5135, 0.8712], ["O", 0.3637, 0.9926, 0.6842], ["O", 0.3106, 0.1528, 0.787], ["O", 0.3248, 0.7316, 0.7113], ["Ti", 0.529, 0.2128, 0.8874], ["O", 0.0089, 0.5013, 0.9644], ["O", 0.7428, 0.8704, 0.7471], ["In", 0.8335, 0.3422, 0.9392], ["O", 0.2062, 0.7463, 0.9107], ["O", 0.5232, 0.0121, 0.6379], ["O", 0.0156, 0.9991, 0.6362], ["O", 0.1375, 0.1805, 0.8965], ["In", 0.1624, 0.9658, 0.7646], ["O", 0.7411, 0.3182, 0.6911], ["O", 0.4998, 0.5049, 0.9624], ["In", 0.7292, 0.6881, 0.7687], ["O", 0.9559, 0.8617, 0.785], ["O", 0.1597, 0.3399, 0.6378], ["Ti", 0.2334, 0.7047, 0.8003]]}, "structure_after_r2scan": {"lattice_angstrom": [[9.228, 5.328, 0.0], [-9.228, 5.328, 0.0], [0.0, 0.0, 45.552]], "sites_fractional": [["Si", 0.0004, 0.4987, 0.5997], ["Si", 0.1651, 0.8306, 0.6027], ["Si", 0.0037, 0.9981, 0.6006], ["Si", 0.1665, 0.3337, 0.6012], ["Si", 0.3366, 0.671, 0.6027], ["Si", 0.3357, 0.1669, 0.6012], ["Si", 0.5033, 0.5036, 0.6034], ["Si", 0.6693, 0.8329, 0.6007], ["Si", 0.5056, 0.0014, 0.6019], ["Si", 0.6693, 0.3355, 0.6009], ["Si", 0.8339, 0.6693, 0.6005], ["Si", 0.8363, 0.1659, 0.603], ["C", 0.1689, 0.6667, 0.5881], ["C", 0.3351, 0.9989, 0.5888], ["C", 0.1695, 0.1683, 0.5877], ["C", 0.3354, 0.5023, 0.5892], ["C", 0.5021, 0.8342, 0.5882], ["C", 0.5015, 0.3356, 0.5884], ["C", 0.6667, 0.6661, 0.5872], ["C", 0.836, 0.0003, 0.588], ["C", 0.6703, 0.1684, 0.5882], ["C", 0.835, 0.502, 0.5874], ["C", 0.0018, 0.8323, 0.5871], ["C", 0.0006, 0.3321, 0.5874], ["Si", 0.1674, 0.667, 0.5465], ["Si", 0.3335, 0.9995, 0.5469], ["Si", 0.1672, 0.1671, 0.5463], ["Si", 0.3339, 0.5006, 0.547], ["Si", 0.4999, 0.8332, 0.5465], ["Si", 0.5001, 0.334, 0.5467], ["Si", 0.6663, 0.6661, 0.5462], ["Si", 0.8337, 0.0001, 0.5465], ["Si", 0.6674, 0.1668, 0.5467], ["Si", 0.8334, 0.5004, 0.5461], ["Si", 0.0003, 0.8329, 0.5461], ["Si", 0.9998, 0.3325, 0.5462], ["C", 0.1667, 0.5, 0.5326], ["C", 0.3333, 0.8333, 0.5326], ["C", 0.1667, 1.0, 0.5326], ["C", 0.3333, 0.3333, 0.5326], ["C", 0.5, 0.6667, 0.5326], ["C", 0.5, 0.1667, 0.5326], ["C", 0.6667, 0.5, 0.5326], ["C", 0.8333, 0.8333, 0.5326], ["C", 0.6667, 1.0, 0.5326], ["C", 0.8333, 0.3333, 0.5326], ["C", 0.0, 0.6667, 0.5326], ["C", 0.0, 0.1667, 0.5326], ["Si", 0.1667, 0.5, 0.4911], ["Si", 0.3333, 0.8333, 0.4911], ["Si", 0.1667, 1.0, 0.4911], ["Si", 0.3333, 0.3333, 0.4911], ["Si", 0.5, 0.6667, 0.4911], ["Si", 0.5, 0.1667, 0.4911], ["Si", 0.6667, 0.5, 0.4911], ["Si", 0.8333, 0.8333, 0.4911], ["Si", 0.6667, 1.0, 0.4911], ["Si", 0.8333, 0.3333, 0.4911], ["Si", 0.0, 0.6667, 0.4911], ["Si", 0.0, 0.1667, 0.4911], ["C", 0.1667, 0.6667, 0.4772], ["C", 0.3333, 0.0, 0.4772], ["C", 0.1667, 0.1667, 0.4772], ["C", 0.3333, 0.5, 0.4772], ["C", 0.5, 0.8333, 0.4772], ["C", 0.5, 0.3333, 0.4772], ["C", 0.6667, 0.6667, 0.4772], ["C", 0.8333, 0.0, 0.4772], ["C", 0.6667, 0.1667, 0.4772], ["C", 0.8333, 0.5, 0.4772], ["C", 0.0, 0.8333, 0.4772], ["C", 0.0, 0.3333, 0.4772], ["Si", 0.1667, 0.6667, 0.4358], ["Si", 0.3333, 0.0, 0.4358], ["Si", 0.1667, 0.1667, 0.4358], ["Si", 0.3333, 0.5, 0.4358], ["Si", 0.5, 0.8333, 0.4358], ["Si", 0.5, 0.3333, 0.4358], ["Si", 0.6667, 0.6667, 0.4358], ["Si", 0.8333, 0.0, 0.4358], ["Si", 0.6667, 0.1667, 0.4358], ["Si", 0.8333, 0.5, 0.4358], ["Si", 0.0, 0.8333, 0.4358], ["Si", 0.0, 0.3333, 0.4358], ["C", 1.0, 0.5, 0.4221], ["C", 0.1667, 0.8333, 0.4221], ["C", 0.0, 0.0, 0.4221], ["C", 0.1667, 0.3333, 0.4221], ["C", 0.3333, 0.6667, 0.4221], ["C", 0.3333, 0.1667, 0.4221], ["C", 0.5, 0.5, 0.4221], ["C", 0.6667, 0.8333, 0.4221], ["C", 0.5, 1.0, 0.4221], ["C", 0.6667, 0.3333, 0.4221], ["C", 0.8333, 0.6667, 0.4221], ["C", 0.8333, 0.1667, 0.4221], ["Si", 1.0, 0.5, 0.3805], ["Si", 0.1667, 0.8333, 0.3805], ["Si", 0.0, 0.0, 0.3805], ["Si", 0.1667, 0.3333, 0.3805], ["Si", 0.3333, 0.6667, 0.3805], ["Si", 0.3333, 0.1667, 0.3805], ["Si", 0.5, 0.5, 0.3805], ["Si", 0.6667, 0.8333, 0.3805], ["Si", 0.5, 1.0, 0.3805], ["Si", 0.6667, 0.3333, 0.3805], ["Si", 0.8333, 0.6667, 0.3805], ["Si", 0.8333, 0.1667, 0.3805], ["C", 0.1667, 0.6667, 0.3667], ["C", 0.3333, 0.0, 0.3667], ["C", 0.1667, 0.1667, 0.3667], ["C", 0.3333, 0.5, 0.3667], ["C", 0.5, 0.8333, 0.3667], ["C", 0.5, 0.3333, 0.3667], ["C", 0.6667, 0.6667, 0.3667], ["C", 0.8333, 0.0, 0.3667], ["C", 0.6667, 0.1667, 0.3667], ["C", 0.8333, 0.5, 0.3667], ["C", 0.0, 0.8333, 0.3667], ["C", 0.0, 0.3333, 0.3667], ["H", 0.1667, 0.6667, 0.3432], ["H", 0.3333, 0.0, 0.3432], ["H", 0.1667, 0.1667, 0.3432], ["H", 0.3333, 0.5, 0.3432], ["H", 0.5, 0.8333, 0.3432], ["H", 0.5, 0.3333, 0.3432], ["H", 0.6667, 0.6667, 0.3432], ["H", 0.8333, 0.0, 0.3432], ["H", 0.6667, 0.1667, 0.3432], ["H", 0.8333, 0.5, 0.3432], ["H", 0.0, 0.8333, 0.3432], ["H", 0.0, 0.3333, 0.3432], ["Si", 0.0023, 0.5007, 0.0004], ["Si", 0.1595, 0.8289, 0.0013], ["Si", 0.9981, 0.9976, 0.0007], ["Si", 0.1648, 0.3314, 0.9986], ["Si", 0.3328, 0.6659, 0.9995], ["Si", 0.3285, 0.1628, 0.998], ["Si", 0.4968, 0.4988, 0.9993], ["Si", 0.6655, 0.8339, 0.0016], ["Si", 0.4956, 0.9991, 0.0003], ["Si", 0.6648, 0.3349, 0.0005], ["Si", 0.8333, 0.6702, 0.0006], ["Si", 0.8288, 0.1646, 0.0005], ["C", 0.1672, 0.6657, 0.0141], ["C", 0.3296, 0.9985, 0.0134], ["C", 0.165, 0.1654, 0.0129], ["C", 0.3316, 0.4989, 0.0132], ["C", 0.4989, 0.8335, 0.0136], ["C", 0.4959, 0.3315, 0.0127], ["C", 0.6634, 0.6654, 0.0137], ["C", 0.8319, 0.9999, 0.0141], ["C", 0.663, 0.1665, 0.0138], ["C", 0.8339, 0.502, 0.0133], ["C", 0.9969, 0.8328, 0.0152], ["C", 0.9979, 0.3311, 0.0133], ["Si", 0.1669, 0.6661, 0.0553], ["Si", 0.3327, 0.0002, 0.055], ["Si", 0.1666, 0.1665, 0.0547], ["Si", 0.3329, 0.4996, 0.0548], ["Si", 0.4996, 0.8331, 0.0553], ["Si", 0.4986, 0.3326, 0.0548], ["Si", 0.6657, 0.6661, 0.0553], ["Si", 0.8333, 0.0002, 0.0555], ["Si", 0.6658, 0.1666, 0.0553], ["Si", 0.8338, 0.5007, 0.0551], ["Si", 0.9993, 0.8331, 0.0558], ["Si", 0.9999, 0.3327, 0.0549], ["C", 0.1667, 0.5, 0.069], ["C", 0.3333, 0.8333, 0.069], ["C", 0.1667, 1.0, 0.069], ["C", 0.3333, 0.3333, 0.069], ["C", 0.5, 0.6667, 0.069], ["C", 0.5, 0.1667, 0.069], ["C", 0.6667, 0.5, 0.069], ["C", 0.8333, 0.8333, 0.069], ["C", 0.6667, 1.0, 0.069], ["C", 0.8333, 0.3333, 0.069], ["C", 0.0, 0.6667, 0.069], ["C", 0.0, 0.1667, 0.069], ["Si", 0.1667, 0.5, 0.1105], ["Si", 0.3333, 0.8333, 0.1105], ["Si", 0.1667, 1.0, 0.1105], ["Si", 0.3333, 0.3333, 0.1105], ["Si", 0.5, 0.6667, 0.1105], ["Si", 0.5, 0.1667, 0.1105], ["Si", 0.6667, 0.5, 0.1105], ["Si", 0.8333, 0.8333, 0.1105], ["Si", 0.6667, 1.0, 0.1105], ["Si", 0.8333, 0.3333, 0.1105], ["Si", 0.0, 0.6667, 0.1105], ["Si", 0.0, 0.1667, 0.1105], ["C", 0.1667, 0.6667, 0.1244], ["C", 0.3333, 0.0, 0.1244], ["C", 0.1667, 0.1667, 0.1244], ["C", 0.3333, 0.5, 0.1244], ["C", 0.5, 0.8333, 0.1244], ["C", 0.5, 0.3333, 0.1244], ["C", 0.6667, 0.6667, 0.1244], ["C", 0.8333, 0.0, 0.1244], ["C", 0.6667, 0.1667, 0.1244], ["C", 0.8333, 0.5, 0.1244], ["C", 0.0, 0.8333, 0.1244], ["C", 0.0, 0.3333, 0.1244], ["Si", 0.1667, 0.6667, 0.1658], ["Si", 0.3333, 0.0, 0.1658], ["Si", 0.1667, 0.1667, 0.1658], ["Si", 0.3333, 0.5, 0.1658], ["Si", 0.5, 0.8333, 0.1658], ["Si", 0.5, 0.3333, 0.1658], ["Si", 0.6667, 0.6667, 0.1658], ["Si", 0.8333, 0.0, 0.1658], ["Si", 0.6667, 0.1667, 0.1658], ["Si", 0.8333, 0.5, 0.1658], ["Si", 0.0, 0.8333, 0.1658], ["Si", 0.0, 0.3333, 0.1658], ["C", 1.0, 0.5, 0.1795], ["C", 0.1667, 0.8333, 0.1795], ["C", 0.0, 0.0, 0.1795], ["C", 0.1667, 0.3333, 0.1795], ["C", 0.3333, 0.6667, 0.1795], ["C", 0.3333, 0.1667, 0.1795], ["C", 0.5, 0.5, 0.1795], ["C", 0.6667, 0.8333, 0.1795], ["C", 0.5, 1.0, 0.1795], ["C", 0.6667, 0.3333, 0.1795], ["C", 0.8333, 0.6667, 0.1795], ["C", 0.8333, 0.1667, 0.1795], ["Si", 1.0, 0.5, 0.2211], ["Si", 0.1667, 0.8333, 0.2211], ["Si", 0.0, 0.0, 0.2211], ["Si", 0.1667, 0.3333, 0.2211], ["Si", 0.3333, 0.6667, 0.2211], ["Si", 0.3333, 0.1667, 0.2211], ["Si", 0.5, 0.5, 0.2211], ["Si", 0.6667, 0.8333, 0.2211], ["Si", 0.5, 1.0, 0.2211], ["Si", 0.6667, 0.3333, 0.2211], ["Si", 0.8333, 0.6667, 0.2211], ["Si", 0.8333, 0.1667, 0.2211], ["C", 0.1667, 0.6667, 0.2349], ["C", 0.3333, 0.0, 0.2349], ["C", 0.1667, 0.1667, 0.2349], ["C", 0.3333, 0.5, 0.2349], ["C", 0.5, 0.8333, 0.2349], ["C", 0.5, 0.3333, 0.2349], ["C", 0.6667, 0.6667, 0.2349], ["C", 0.8333, 0.0, 0.2349], ["C", 0.6667, 0.1667, 0.2349], ["C", 0.8333, 0.5, 0.2349], ["C", 0.0, 0.8333, 0.2349], ["C", 0.0, 0.3333, 0.2349], ["H", 0.1667, 0.6667, 0.2584], ["H", 0.3333, 0.0, 0.2584], ["H", 0.1667, 0.1667, 0.2584], ["H", 0.3333, 0.5, 0.2584], ["H", 0.5, 0.8333, 0.2584], ["H", 0.5, 0.3333, 0.2584], ["H", 0.6667, 0.6667, 0.2584], ["H", 0.8333, 0.0, 0.2584], ["H", 0.6667, 0.1667, 0.2584], ["H", 0.8333, 0.5, 0.2584], ["H", 0.0, 0.8333, 0.2584], ["H", 0.0, 0.3333, 0.2584], ["O", 0.5234, 0.4442, 0.8025], ["In", 0.1609, 0.5181, 0.6629], ["Ti", 0.6943, 0.7062, 0.6638], ["In", 0.6469, 0.0069, 0.9347], ["O", 0.1262, 0.8589, 0.7248], ["O", 0.4708, 0.3039, 0.6907], ["O", 0.3172, 0.4897, 0.9127], ["O", 0.7455, 0.5918, 0.6894], ["O", 0.5168, 0.6209, 0.8483], ["O", 0.9978, 0.3308, 0.9144], ["In", 0.5268, 0.1769, 0.6647], ["In", 0.3574, 0.8433, 0.8783], ["Ti", 0.049, 0.3603, 0.8362], ["O", 0.6942, 0.3203, 0.8593], ["O", 0.1481, 0.1384, 0.6866], ["O", 0.5968, 0.166, 0.8049], ["O", 0.1253, 0.6226, 0.7569], ["O", 0.9739, 0.1168, 0.7811], ["O", 0.5088, 0.514, 0.6399], ["In", 0.3148, 0.4164, 0.7954], ["O", 0.6715, 0.8395, 0.9641], ["O", 0.9016, 0.1923, 0.8602], ["O", 0.698, 0.6971, 0.9171], ["O", 0.5109, 0.8407, 0.9078], ["O", 0.8242, 0.6861, 0.9645], ["In", 0.5465, 0.2935, 0.7784], ["O", 0.765, 0.495, 0.7645], ["O", 0.1965, 0.9324, 0.8471], ["O", 0.414, 0.6586, 0.7913], ["O", 0.3402, 0.6697, 0.9634], ["O", 0.8425, 0.1643, 0.6387], ["In", 0.6347, 0.4256, 0.7187], ["O", 0.1549, 0.8183, 0.6383], ["O", 0.6705, 0.345, 0.9645], ["O", 0.2524, 0.4433, 0.6923], ["Ti", 0.8289, 0.8485, 0.9418], ["O", 0.888, 0.3067, 0.7471], ["O", 0.8361, 0.9992, 0.9159], ["In", 0.1936, 0.131, 0.8551], ["O", 0.8219, 0.6668, 0.6367], ["O", 0.1935, 0.3054, 0.8338], ["O", 0.675, 0.3438, 0.6369], ["O", 0.8859, 0.1234, 0.7101], ["O", 0.9793, 0.9785, 0.9647], ["O", 0.8122, 0.1567, 0.9645], ["Ti", 0.152, 0.7029, 0.7213], ["In", 0.4922, 0.6646, 0.9308], ["In", 0.5847, 0.4644, 0.847], ["O", 0.667, 0.8196, 0.6364], ["O", 0.8499, 0.5074, 0.9145], ["In", 0.0421, 0.2381, 0.7422], ["O", 0.7114, 0.767, 0.8056], ["O", 0.6673, 0.1843, 0.9114], ["O", 0.5492, 0.5337, 0.7431], ["O", 0.0387, 0.5794, 0.6918], ["O", 0.1693, 0.3334, 0.963], ["O", 0.8378, 0.8791, 0.6826], ["In", 0.385, 0.0358, 0.8211], ["O", 0.8141, 0.6163, 0.8506], ["Ti", 0.8675, 0.9702, 0.805], ["O", 0.2507, 0.3836, 0.7519], ["Ti", 0.5402, 0.7529, 0.8226], ["In", 0.8489, 0.5105, 0.663], ["O", 0.2944, 0.8738, 0.7868], ["Ti", 0.9649, 0.1684, 0.8967], ["O", 0.34, 0.168, 0.6377], ["O", 0.3377, 0.6808, 0.6397], ["O", 0.364, 0.0362, 0.9001], ["O", 0.4219, 0.2339, 0.8524], ["O", 0.1361, 0.8161, 0.9664], ["O", 0.5061, 0.3435, 0.9077], ["In", 0.9872, 0.7882, 0.8292], ["In", 0.304, 0.3041, 0.9326], ["O", 0.3202, 0.151, 0.9614], ["Ti", 0.733, 0.1957, 0.7209], ["In", 0.2939, 0.9369, 0.9395], ["In", 0.9628, 0.1104, 0.665], ["O", 0.7004, 0.9808, 0.8221], ["O", 0.4866, 0.9933, 0.964], ["In", 0.1759, 0.977, 0.667], ["O", 0.3644, 0.7736, 0.835], ["O", 0.5682, 0.7306, 0.6922], ["In", 0.3284, 0.3331, 0.6657], ["O", 0.9943, 0.4912, 0.6358], ["O", 0.6195, 0.002, 0.706], ["Ti", 0.7313, 0.9082, 0.7112], ["O", 0.0523, 0.6457, 0.8126], ["O", 0.5936, 0.2236, 0.7399], ["O", 0.9743, 0.9844, 0.8374], ["O", 0.5296, 0.0467, 0.8577], ["In", 0.6747, 0.5043, 0.9352], ["O", 0.8715, 0.3174, 0.816], ["O", 0.0803, 0.4955, 0.8622], ["In", 0.9378, 0.4658, 0.7798], ["In", 0.3931, 0.571, 0.7249], ["Ti", 0.7094, 0.1567, 0.8351], ["In", 0.1684, 0.5426, 0.9317], ["In", 0.4495, 0.8523, 0.6733], ["O", 0.1425, 0.4722, 0.8015], ["In", 0.8944, 0.4987, 0.8718], ["O", 0.3624, 0.9853, 0.6842], ["O", 0.3171, 0.1437, 0.7866], ["O", 0.3301, 0.7245, 0.7118], ["Ti", 0.533, 0.2016, 0.8877], ["O", 0.0088, 0.4986, 0.9645], ["O", 0.7455, 0.8543, 0.7464], ["In", 0.835, 0.3368, 0.94], ["O", 0.205, 0.7352, 0.9106], ["O", 0.5236, 0.0065, 0.6378], ["O", 0.0163, 0.9936, 0.636], ["O", 0.1384, 0.1706, 0.8974], ["In", 0.1703, 0.9537, 0.7651], ["O", 0.7446, 0.31, 0.691], ["O", 0.499, 0.4988, 0.9623], ["In", 0.7345, 0.6744, 0.768], ["O", 0.9624, 0.8481, 0.7852], ["O", 0.1614, 0.3349, 0.6379], ["Ti", 0.2406, 0.6911, 0.8014]]}, "definitions": "The barrier for holes is the channel's valence edge less the insulator's, and that for electrons is the insulator's conduction edge less the channel's. By our own rule, the glass's valence edge passes over one filled level for every 20 anions, which in oxides usually puts it 0.2 to 0.7 eV under the highest, and with nitrogen can put it further. Its conduction edge passes over up to as many empty levels that are spread over fewer than ten atoms.", "run_times": ["r²SCAN and HSE06 on the channel's crystal (8 atoms): 8 s on 16 vCPUs (Intel Xeon).", "melt, quench and vibrations of the glass with PET-MAD, 6 runs (114 atoms): 1,608 to 2,922 s each on 4 vCPUs (AMD EPYC, Intel Xeon).", "r²SCAN relaxation of the glass in the DFT code, 6 runs (114 atoms): 262 to 987 s each on 16 vCPUs (AMD EPYC, Intel Xeon).", "levels of the glass in the DFT code, once with HSE06 and twice with dielectric-dependent PBE0, 6 runs (114 atoms): 445 to 1,328 s each on 16 vCPUs (AMD EPYC, Intel Xeon).", "melt and quench of the insulator on the channel with PET-MAD, 10 runs (286 atoms): 1,519 to 1,803 s each on 16 vCPUs (AMD EPYC).", "r²SCAN relaxation of the stack in the DFT code, 10 runs (382 atoms): 221 to 742 s each on 16 vCPUs (AMD EPYC, Intel Xeon)."]}